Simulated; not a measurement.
{"formula": "YHTe", "space_group": "P-6m2", "property": "effective masses", "method": {"name": "r²SCAN without spin–orbit coupling or phonons, as the bare bands' conductivity masses, averaged over each edge's carriers at 300 K", "program": "The DFT code and BoltzTraP2 26.3.1", "known_error": "In our tests against HSE06 with spin–orbit coupling, r²SCAN's mean masses were 8% off for the electrons of 12 semiconductors and 13% off for the holes of nine, which were mostly too light."}, "notes": ["A carrier's mass is the harmonic mean over directions.", "The distance to the next band is the least at one k-point, among the states within 0.1 eV of the edge.", "Spin–orbit coupling on its heavy atoms can change the masses markedly.", "The remaining notes are on the crystal's structure and ground state.", "The gap in r²SCAN is typically 20 to 30% too narrow, by our tests.", "With spin–orbit coupling a gap in r²SCAN is usually too narrow, so it needn't be nearer the real one than the gap without."], "structure": {"cell": {"a": 4.008, "c": 4.231}, "sites": [["Y", "1a", 0, 0, 0], ["H", "1c", "1/3", "2/3", 0], ["Te", "1f", "2/3", "1/3", 0.5]], "relaxed_in": "r²SCAN", "starting_structure": "a calculated one, made by putting other elements into a structure from the Materials Project or the Crystallography Open Database and relaxing it with the learned potential PET-OMat"}, "values": {"electron_mass_mₑ": 0.59, "electron_masses_by_direction_mₑ": {"in the ab plane": 0.53, "along c": 0.78}, "electron_density_of_states_mass_mₑ": 1.2, "effective_density_of_conduction_states_at_300_K_per_cm3": 3.5e+19, "conduction_bottom_at": "A", "distance_to_the_next_conduction_band_eV": 0.0, "hole_mass_mₑ": 0.24, "hole_masses_by_direction_mₑ": {"in the ab plane": 0.17, "along c": 1.0}, "hole_density_of_states_mass_mₑ": 0.3, "effective_density_of_valence_states_at_300_K_per_cm3": 4e+18, "valence_top_at": "A", "distance_to_the_next_valence_band_eV": 0.4}, "ground_state": {"method": "r²SCAN", "program": "dft", "energy_above_hull_meV_per_atom": 0, "magnetic_order": "none"}, "notes_on_the_results": {"notes": ["Two bands meet at the conduction bottom, to within 5 meV."]}, "run_times": {"this_property": ["r²SCAN single point with band energies, 6 runs (3 atoms, 6×6×6 k-mesh): from 8 s (bands at 84 k-points) to 9 s (bands at 320 k-points) on 4 vCPUs (Intel Xeon), summing to 51 s.", "BoltzTraP2, band interpolation and Boltzmann transport (3 atoms, 5 bands, 519 irreducible k-points): 65 s on 4 vCPUs (Intel Xeon).", "Together these used 7.7 vCPU-minutes."]}}